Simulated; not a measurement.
{"formula": "Cu6InO8", "space_group": "Fm-3m", "property": "phonon-limited electrical resistivity", "method": {"name": "An attempt at harmonic phonons and their coupling to the electrons by linear response in r²SCAN, without spin–orbit coupling, and then at the Boltzmann equation, whose result our own script scales to the converged plasma energy", "program": "dft", "known_error": "In our tests it gave 0.35 to 1.6 times the measured resistivities of 37 compounds, and typically 0.85 times."}, "notes": ["The remaining notes are on the crystal's structure and ground state.", "Without a U, r²SCAN can turn an insulating oxide or halide with moments into a metal.", "r²SCAN can give a metal moments that are too large, or that the real one lacks, and can choose the wrong order."], "caution": "Some of these results are doubtful; see the notes after them.", "values": {"resistivity_300K_microohm_cm": null}, "structure": {"cell": {"a": 9.143}, "sites": [["Cu", "24d", 0, 0.25, 0.25], ["In", "4a", 0, 0, 0], ["O", "32f", 0.1425, 0.1425, 0.1425]], "relaxed_in": "r²SCAN", "starting_structure": "a calculated one from the Materials Project"}, "ground_state": {"method": "r²SCAN", "program": "dft", "energy_above_hull_meV_per_atom": 15, "magnetic_order": "ferrimagnetic"}, "notes_on_the_results": {"notes": ["No value is given. The ground state has moments, which a run in PBEsol didn't keep, and this calculation is of the crystal without them.", "The run for the linear response has 4.8 times as many states at the Fermi level as the ground state's, so its coupling could be that of another state. Relaxed again, its volume is 0.4% smaller. The run's numbers follow all the same. They may be far off.", "The DFT code relaxed the crystal again in r²SCAN, where its volume is 0.4% smaller. Linear response gave its harmonic phonons and their coupling to the electrons, on a mesh that stands for a supercell 13 Å wide. The electrons' smearing of 0.4 eV, with which the phonons were calculated, can hide a weak charge-density wave. For the sums over the Fermi surface, the phonons and their coupling were interpolated onto a much denser mesh.", "By the Boltzmann equation, phonons give a perfect crystal 70.0 μΩ cm at 300 K.", "Carriers, in r²SCAN: a plasma energy of 2.32 eV, 0.70 states per eV per atom at the Fermi level, and a root mean square speed of 0.19 × 10⁶ m/s. The density of states is averaged over much less than 0.1 eV, and a mean over that range differs from it.", "Scattering: λ = 0.41, and λ_tr = 0.45 with each collision counted by how much it turns the current. Half of λ_tr comes from phonons under 48.0 meV. The lifetime, by Drude's formula, is 13.0 fs.", "In μΩ cm, the resistivity is 1207 λ_tr over the square of the plasma energy in eV, times 0.79 for how fully 300 K excites the phonons, and times 0.87 for the rest: the current favours the states that scatter least, and the bands change within kT of the Fermi level. With only the temperature and the phonons' excitation changed, as in Ziman's formula, it rises by 0.472% per K at 300 K, and falls to 5.53 μΩ cm at 77 K, where that formula errs high. Half of the resistivity at 77 K comes from phonons under 16.3 meV.", "The mean free path, weighted by the current, is 3.19 nm. A square wire 8 nm wide along an edge of the cubic cell would have 97.4 μΩ cm, if its walls scatter every electron diffusely. Wires in other directions may differ: in our two tests on cubic metals, they gave up to 7% more in NiAl, and about twice as much in ReO₃.", "By Drude's formula, the resistivity is scaled from the plasma energy on the Fermi surface's mesh to the converged one. The mean free path isn't scaled, and its change with the mesh isn't given. With an eighth of the points on the mesh for the Fermi surface, the resistivity comes out 1% lower, and the wire's differs by 1%. The density of states on the mesh for the Fermi surface is 8% above the converged one, so λ is probably about as much too high. The figure that is given for the states at the Fermi level is the converged one, and not the mesh's. There were 2 runs, in which the phonons' mesh, the k-points and the Fermi surface's mesh stood for supercells of the following widths. At 13, 39 and 90 Å, the Fermi surface wasn't well resolved, and λ was 0.41. The run at 13, 39 and 129 Å gave this result. The phonons' own mesh wasn't refined.", "The Fermi level lies on a narrow peak, where the density of states is 54% above its mean over about 0.2 eV either way. The smeared phonons don't feel that peak, and scattering would wash it out, so λ may be too high.", "The remaining notes are on the crystal's structure and ground state.", "In its magnetic order, a distortion strains the crystal by up to 0.2% and shifts atoms by up to 0.03 Å, which is averaged out in the structure that is given."]}, "run_times": {"this_property": ["r²SCAN single point, 2 runs (15 atoms): 6 s (4×4×4 k-mesh) and 11 s (8×8×8 k-mesh) on 4 vCPUs (AMD EPYC).", "r²SCAN relaxation (15 atoms, 6×6×6 k-mesh, 4 steps): 12 s on 4 vCPUs (AMD EPYC).", "r²SCAN DFPT electron–phonon coupling with its ground state, Boltzmann resistivity and Eliashberg equations, 2 runs (15 atoms, 6×6×6 k-mesh, 2×2×2 q-mesh): 11 min (14×14×14 fine k- and q-mesh) and 12 min (20×20×20 fine k- and q-mesh) on 60 vCPUs (Intel Xeon).", "Together these used 23 vCPU-hours."]}}